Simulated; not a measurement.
{"formula": "Ag3SbS3", "space_group": "R3c", "property": "electronic permittivity and Born charges", "method": {"name": "HSE06 perturbation theory, with the ions held, on the structure from r²SCAN+rVV10", "program": "dft", "known_error": "In our tests of HSE06 on 19 crystals without moments, the electronic permittivity was typically 2% from the measured one, and at worst 35% too low."}, "notes": ["The indices and the reflectance, at normal incidence, hold well below the gap and above the vibrations, and the polarisability is by Clausius and Mossotti's relation. A single permittivity is a mean over directions, and the single index and the reflectance follow from the mean electronic permittivity. The principal indices are listed lowest first, and the birefringence is their spread.", "Tensors have x along a and y in the plane of a and b, and a Born tensor is that of the atom at its site's listed position, with a row for each direction of the field.", "The structure's stability wasn't tested in HSE06.", "The values leave out spin–orbit coupling.", "The remaining notes are on the crystal's structure and ground state.", "A real form can lie above another if it is made at high pressure or temperature. DFT can also misrank two forms, as r²SCAN puts rutile above anatase, and hcp Co above bcc.", "r²SCAN+rVV10 puts Cu's and Ag's filled d levels too high, so such a compound's gap is typically 0.6 to 1.1 eV too narrow, and can close."], "caution": "Some of these results are doubtful; see the notes after them.", "values": {"electronic_permittivity": 7.7, "refractive_index": 2.77, "principal_refractive_indices": [2.671, 2.825, 2.825], "birefringence": 0.154, "reflectance_below_the_gap": 0.221, "electronic_polarisability_Å3_per_formula_unit": 25.3, "electronic_permittivity_tensor": [[7.98, 0, 0], [0, 7.98, 0], [0, 0, 7.13]], "born_charges_e": [{"site": "Ag", "mean": 0.96, "tensor": [[1.1, 0.14, 0.08], [0.04, 0.86, -0.2], [-0.02, -0.24, 0.91]]}, {"site": "Sb", "mean": 2.79, "tensor": [[3.06, 0.12, 0], [-0.12, 3.06, 0], [0, 0, 2.24]]}, {"site": "S", "mean": -1.89, "tensor": [[-1.32, 0.07, -0.01], [0.09, -2.68, -0.78], [-0.18, -0.45, -1.66]]}]}, "measured": ["The measured refractive index is 2.88, for light of 671 nm polarised along c (quoted by Fleischer et al., U.S. Geological Survey Bulletin 1627, 1984).", "The measured refractive index is 3.08, for light of 671 nm polarised in the basal plane (quoted by Fleischer et al., U.S. Geological Survey Bulletin 1627, 1984).", "An index that is measured with visible or near-infrared light lies above its long-wavelength limit, and the more so the nearer the light is to the gap.", "Measured: refractive index 3.1 (pyrargyrite, at 589 nm).", "Measured: size of the birefringence 0.2 (pyrargyrite, at 589 nm, uniaxial negative).", "Measured: size of the birefringence 0.2 (pyrargyrite, single crystal, at 589 nm)."], "structure": {"cell": {"a": 10.848, "c": 9.029}, "sites": [["Ag", "18b", 0.0858, 0.3784, 0], ["Sb", "6a", 0, 0, 0.5259], ["S", "18b", 0.1004, 0.2253, 0.6674]], "relaxed_in": "r²SCAN+rVV10", "starting_structure": "a calculated one from the Materials Project"}, "ground_state": {"method": "r²SCAN+rVV10", "program": "dft", "energy_above_hull_meV_per_atom": 15, "magnetic_order": "none"}, "notes_on_the_results": {"notes": ["Where the gap without exact exchange is narrow or closed, as it is here, HSE06's electronic permittivity can be far off.", "The remaining notes are on the crystal's structure and ground state.", "The crystal's relaxation moved far from the starting structure.", "The crystal lies 15 meV per atom above another structure of this formula, a measured one (COD 9009268) in space group P2_1/c."]}, "run_times": {"this_property": ["HSE06 single point (14 atoms, 3×3×3 k-mesh): 29 s on 16 vCPUs (AMD EPYC).", "HSE06 DFPT permittivity and Born charges with their ground state (14 atoms, 3×3×3 k-mesh, further k-points of its own for the field's response): 71 s on 32 vCPUs (AMD EPYC).", "Together these used 46 vCPU-minutes."]}}